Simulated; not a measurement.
{"formula": "ScZrSb2", "space_group": "R-3m", "property": "Bader charges", "method": {"name": "r²SCAN+rVV10, with Bader's analysis of the density", "program": "our DFT code", "known_error": "In our tests on over 100 crystals, our DFT code's and VASP's mean charges of an element differed by 0.01 e in the median, and by about 0.3 e at most, in perchlorates, where our DFT code's match a calculation with all the electrons."}, "notes": ["A Bader charge is not an oxidation state: in a salt it's usually smaller, and in an alloy it also counts how the atoms share the space.", "Our own script averages the atoms' charges, and gives any maximum of the density on a bond between two like atoms of a non-metal or metalloid to those atoms.", "Electrons between the atoms, as in an electride, count as an atom's unless the density has a maximum there.", "The values leave out spin–orbit coupling."], "structure": {"cell": {"a": 4.107, "c": 20.381}, "sites": [["Sc", "3a", 0, 0, 0], ["Zr", "3b", 0, 0, 0.5], ["Sb", "6c", 0, 0, 0.2507]], "relaxed_in": "r²SCAN+rVV10", "starting_structure": "a calculated one from the Alexandria database"}, "values": {"mean_charges_e": {"Sc": 1.55, "Zr": 1.53, "Sb": -1.54}, "mean_basin_volumes_Å3": {"Sc": 12.1, "Zr": 16.3, "Sb": 35.4}}, "ground_state": {"method": "r²SCAN+rVV10", "program": "our DFT code", "energy_above_hull_meV_per_atom": 52, "magnetic_order": "none"}, "run_times": {"this_property": ["Our DFT code, r²SCAN+rVV10 single point with Bader charges (4 atoms, 2,048 k-points): 19 s on 4 vCPUs (AMD EPYC)."]}}